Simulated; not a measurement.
{"property": "core-level binding energies and their shifts (XPS)", "surface": "bare Ge(100), with buckled dimers (p(2×2))", "species": "What this step leaves on the surface.", "step": "Dissociative adsorption, on bare Ge(100), with buckled dimers (p(2×2)): AlMe₂(OiPr) monomer dissociates at its bond to Me", "equation": "AlMe₂(OiPr) → AlMe(OiPr)* + Me*", "notation": "A star marks what is bound to the surface. Me is methyl and OiPr is isopropoxo. AlMe₂(OiPr) arrives as a monomer. Such compounds can form dimers or chains, and the energies leave out what it takes to part those.", "molecules": ["AlMe₂(OiPr), isopropoxodimethylaluminium (DMAI)"], "structure_from": "r²SCAN+rVV10 in our DFT code relaxed it, after a search with a learned potential. In that functional the step's energy is -2.41 eV, where a negative one is downhill. That doesn't show that the step occurs, and the product may have lower forms.", "series": ["Core levels after a step on several surfaces: AlMe₂(OiPr) monomer dissociates at its bond to Me, changing the surface", "Core levels after a step on bare Ge(100), with buckled dimers (p(2×2)): a precursor of Al dissociates at its bond to Me, changing the rest of the precursor"], "slab": "The slab was cut from the bulk crystal, with 7 atomic layers and an H-capped back. The lowest 2 layers and their H are held. Here its cell has 56 Ge, 29 H, Al, 5 C and O in all, on 1.28 nm², which makes 0.78 of the added species per nm². The p(2×2) buckling stands in for the real face's closely related c(4×2).", "definition": "A binding energy is the energy that takes one electron out of that atom's core shell, with the other electrons relaxed and the nuclei held, as in the main line of an X-ray photoelectron spectrum (XPS). It counts from the clean face's vacuum level, with the substrate's own lines held where they are on the clean face, as spectra are aligned in practice. A measured spectrum counts from the sample's Fermi level, and so lies several eV lower, so it's the distances between the lines here, the substrate's included, that compare with one. A shift is this line less the other, so that a positive one is a higher binding energy. Its initial-state part is the change in the depth of the shell's Kohn–Sham level without a hole, and its final-state part is the rest, which is negative where the hole is better screened. Satellites, multiplets and vibrations are left out.", "method": "Plane-wave PAW DFT in VASP 6.6.1, in r²SCAN, HSE06 and PBEsol, all on that one structure, with a cutoff of 450 eV, real-space projectors, Gaussian smearing of 0.05 eV, a shifted 2×2 mesh, and the Coulomb kernel cut off across the vacuum. The PAW files are Ge_d, H, Al_GW, C and O. Each energy is the difference of two self-consistent total energies, with and without the hole (ΔSCF). The hole is spherical and has no spin, and the rest of the core is frozen. The runs have no spin. The electron leaves the slab. Our own classical correction turns the thin slab, with a hole in every cell, into a thick solid with one hole. It treats the hole as a charge in a layered dielectric (after Komsa and Pasquarello, Phys. Rev. Lett. 110, 095505, 2013), whose permittivity is the slab's own answer to a field in r²SCAN. With a hole the bands' fillings are held, with few or no empty bands, so VASP's warnings of too few bands and of their order are expected. The energy is minimised until a step gains under 3 meV, or for at most 16 steps (twice, if those still gain over 30), in PBEsol from the ground state's orbitals, and then in each other functional from the last one's. That aims at the state which grows out of the ground state, though where the hole pulls an empty level down, electrons can drift into it. Ge's 3d shell is in the valence, so a hole in its 3p shell stands in for one in 3d. HSE06 took one point of that mesh, plus r²SCAN's change from there to the whole mesh. Charges are Bader's, from critic2, and count the hole's own. They're only a rough guide to a shift, since a hole makes its atom's basin swell, and the border between two atoms of one element moves easily. So a species' gain of Bader electrons overstates what the hole draws from the slab, most of all where its atom is bonded to the surface. A bond here is a distance within about 0.4 Å of the sum of two covalent radii. For H that is 0.3 Å, so a line's fragment may be named without an H that bridges to the surface.", "scale": "The calculation gives only differences, so each functional is made to match one measured line of each element, which no shift depends on: Al 2p3/2 at 72.7 eV from the Fermi level in aluminium (as given by Preobrajenski et al., 2021), with HSE06 made to match r²SCAN on AlCl3 gas instead; O 1s at 539.9 eV in H2O gas (as given by Ozaki et al., 2016); C 1s at 290.84 eV in CH4 gas (as given by Wang and Chong, 2025); Ge 3d5/2 at 36.85 eV in GeH4 gas (our estimate from the unresolved doublet's 36.9 eV in Perry and Jolly, 1973, on a later calibration). ", "known_errors": "Our lab check was on bare and ended faces of Si, Ge, diamond and SiC, small organic molecules on Si and Ge, and bare III–V faces. r²SCAN missed 31 measured shifts between two lines of one element in one sample by 0.12 eV on average, or 25% of their mean size (HSE06 by 0.12 eV and PBEsol by 0.14 eV), and by 0.6 at most, and had the right sign in 24 of the 25 of 0.2 eV or more. It missed 6 distances between lines of unlike elements by 0.17 eV on average, or 0.06% (HSE06 by 0.16 eV and PBEsol by 0.24 eV), and by 0.3 at most. In a change of those from one species or surface to another it missed by 0.23 eV, or 25% of the changes' mean size. That met our own marks. It had no case like this one, with such a species on this sort of substrate, so these values' errors may be larger. The scale of Al is set in a metallic crystal, and carries over to other materials less well. On such scales r²SCAN's binding energies of gases were off from measurements by -0.1 to +0.1 eV for Sn, -1.2 to -0.3 eV for Ti, -1.1 to -0.3 eV for Cr, +0.3 to +0.4 eV for Fe and +0.2 to +0.9 eV for Co (at most 0.3%), and no other element was tested. A distance between such a line and another element's has that error too, and shifts between like compounds should be surer. On the molecules by which we chose the PAW files, r²SCAN's shifts differed on average from those of all-electron PySCF, whose whole core relaxes, by 0.15 eV for Al (6%; 6 molecules; 0.09 eV in the final-state part alone), 0.03 eV for O (2%; 8 molecules; 0.05 eV in the final-state part alone), 0.05 eV for C (1%; 10 molecules; 0.03 eV in the final-state part alone) and 0.04 eV for Ge (1%; 5 molecules; 0.10 eV in the final-state part alone). In tests on a few insulators and semiconductors, a line moved by 0.03 eV on average and 0.16 at most with the holes twice as far apart, at the same coverage (21 holes, in PBEsol); by 0.03 eV on average and 0.10 at most with a thicker slab (9 holes, in PBEsol); by 0.01 eV on average and 0.08 at most with a finer k-mesh (15 holes, in PBEsol); by 0.03 eV on average and 0.13 at most with a cutoff of 600 eV and exact projectors (9 holes, in r²SCAN). No shift of a surface species from a free molecule was checked against measurements, and such a one also has the error of the face's vacuum level. The lines are for this coverage, and include the field of the species in the other cells. In three PBEsol tests outside metals, a quarter of the coverage moved a line by 0.14 to 0.37 eV, or 14 to 27% of the species' change to the vacuum level. A line also depends on its structure: bonds 0.02 Å shorter moved one molecule's Hf 4f by 0.22 eV.", "substrate": {"about": "Its own lines are of a hole on one atom near the clean slab's middle, which is only 4 Å under its outermost atoms, moved by their initial-state shifts to the mean of that element's atoms there.", "binding_energy_eV": {"Ge 3d5/2": {"r²SCAN": 33.8, "HSE06": 33.82, "PBEsol": 33.82}}, "standard_deviation_of_those_atoms'_levels_in_r²SCAN_eV": {"Ge": 0.07}, "electronic_permittivity_in_the_slab's_middle_in_r²SCAN": 16.3, "change_of_the_vacuum_level_from_the_clean_face's_in_r²SCAN_eV": -0.86}, "lines": [{"line": "Al 2p3/2", "atom": "Al1", "which_is": "Al in C4H10AlO, bonded to O and C, and to 2 Ge of the surface", "atoms_like_it_with_itself": 1, "bond_lengths_ang": {"O": [1.8], "C": [1.94], "surface Ge": [2.43, 2.73]}, "height_over_the_clean_face's_outermost_heavy_atom_ang": 0.8, "binding_energy_eV": {"r²SCAN": 78.69, "HSE06": 78.66, "PBEsol": 78.51}, "shifts": [{"from": "free AlMe2(OiPr)'s Al bonded to O and 2 C", "eV": {"r²SCAN": -0.75, "HSE06": -0.77, "PBEsol": -0.86}, "initial-state_part_in_r²SCAN_eV": 2.03, "final-state_part_in_r²SCAN_eV": -2.78}], "in_r²SCAN": {"bader_charge_without_and_with_the_hole_e": [2.15, 1.48], "species'_gain_of_bader_electrons_with_the_hole": 1.29, "correction_for_the_hole's_images_already_included_eV": 2.38}}, {"line": "O 1s", "atom": "O2", "which_is": "O in C4H10AlO, bonded to C and Al, and to Ge of the surface", "atoms_like_it_with_itself": 1, "bond_lengths_ang": {"C": [1.46], "Al": [1.8], "surface Ge": [2.03]}, "height_over_the_clean_face's_outermost_heavy_atom_ang": 1.1, "binding_energy_eV": {"r²SCAN": 537.15, "HSE06": 537.09, "PBEsol": 537.17}, "shifts": [{"from": "free AlMe2(OiPr)'s O bonded to C and Al", "eV": {"r²SCAN": 0.36, "HSE06": 0.34, "PBEsol": 0.25}, "initial-state_part_in_r²SCAN_eV": 2.68, "final-state_part_in_r²SCAN_eV": -2.32}], "in_r²SCAN": {"bader_charge_without_and_with_the_hole_e": [-1.37, -0.83], "species'_gain_of_bader_electrons_with_the_hole": 0.32, "correction_for_the_hole's_images_already_included_eV": 2.55}}, {"line": "C 1s", "atom": "C3", "which_is": "C in CH3, bonded to 3 H, and to Ge of the surface", "atoms_like_it_with_itself": 1, "bond_lengths_ang": {"H": [1.09, 1.09, 1.09], "surface Ge": [1.97]}, "height_over_the_clean_face's_outermost_heavy_atom_ang": 1.4, "binding_energy_eV": {"r²SCAN": 288.63, "HSE06": 288.61, "PBEsol": 288.63}, "shifts": [{"from": "free AlMe2(OiPr)'s C bonded to 3 H and Al", "eV": {"r²SCAN": -0.95, "HSE06": -1.0, "PBEsol": -1.04}, "initial-state_part_in_r²SCAN_eV": 1.36, "final-state_part_in_r²SCAN_eV": -2.31}], "in_r²SCAN": {"bader_charge_without_and_with_the_hole_e": [-0.45, -1.21], "species'_gain_of_bader_electrons_with_the_hole": 0.42, "correction_for_the_hole's_images_already_included_eV": 2.48}}, {"line": "C 1s", "atom": "C4", "which_is": "C in C4H10AlO, bonded to 3 H and Al", "atoms_like_it_with_itself": 1, "bond_lengths_ang": {"H": [1.09, 1.09, 1.1], "Al": [1.94]}, "height_over_the_clean_face's_outermost_heavy_atom_ang": 1.6, "binding_energy_eV": {"r²SCAN": 288.59, "HSE06": 288.6, "PBEsol": 288.59}, "shifts": [{"from": "free AlMe2(OiPr)'s C bonded to 3 H and Al", "eV": {"r²SCAN": -0.99, "HSE06": -1.01, "PBEsol": -1.09}, "initial-state_part_in_r²SCAN_eV": 1.06, "final-state_part_in_r²SCAN_eV": -2.05}], "in_r²SCAN": {"bader_charge_without_and_with_the_hole_e": [-0.81, -1.42], "species'_gain_of_bader_electrons_with_the_hole": 0.29, "correction_for_the_hole's_images_already_included_eV": 2.59}}, {"line": "C 1s", "atom": "C5", "which_is": "C in C4H10AlO, bonded to H, O and 2 C", "atoms_like_it_with_itself": 1, "bond_lengths_ang": {"H": [1.1], "O": [1.46], "C": [1.51, 1.51]}, "height_over_the_clean_face's_outermost_heavy_atom_ang": 2.2, "doubt": "Its energy was slow to settle, probably as electrons drifted into a level that the hole pulls down. So every functional's value may include some or all of that transfer, and a measured line may be split, or lie higher. ", "binding_energy_eV": {"r²SCAN": 291.74, "HSE06": 291.78, "PBEsol": 291.67}, "shifts": [{"from": "free AlMe2(OiPr)'s C bonded to H, O and 2 C", "eV": {"r²SCAN": -0.15, "HSE06": -0.16, "PBEsol": -0.27}, "initial-state_part_in_r²SCAN_eV": 1.6, "final-state_part_in_r²SCAN_eV": -1.75}], "in_r²SCAN": {"bader_charge_without_and_with_the_hole_e": [0.45, -0.61], "species'_gain_of_bader_electrons_with_the_hole": 0.26, "correction_for_the_hole's_images_already_included_eV": 2.71}}, {"line": "C 1s", "atom": "C6", "which_is": "C in C4H10AlO, bonded to 3 H and C", "atoms_like_it_with_itself": 2, "bond_lengths_ang": {"H": [1.09, 1.09, 1.09], "C": [1.51]}, "height_over_the_clean_face's_outermost_heavy_atom_ang": 2.3, "binding_energy_eV": {"r²SCAN": 289.95, "HSE06": 289.92, "PBEsol": 289.87}, "shifts": [{"from": "free AlMe2(OiPr)'s C bonded to 3 H and C", "eV": {"r²SCAN": -0.34, "HSE06": -0.38, "PBEsol": -0.45}, "initial-state_part_in_r²SCAN_eV": 1.23, "final-state_part_in_r²SCAN_eV": -1.57}], "in_r²SCAN": {"bader_charge_without_and_with_the_hole_e": [0.01, -1.13], "species'_gain_of_bader_electrons_with_the_hole": 0.18, "range_of_the_like_atoms'_initial-state_shifts_from_this_one_eV": [0.0, 0.3], "correction_for_the_hole's_images_already_included_eV": 2.78}}, {"line": "Ge 3d5/2", "atom": "Ge7", "which_is": "surface Ge bonded to 4 Ge, and to Al of the species", "atoms_like_it_with_itself": 1, "bond_lengths_ang": {"Ge": [2.44, 2.47, 2.48, 2.61], "species Al": [2.73]}, "height_over_the_clean_face's_outermost_heavy_atom_ang": -1.8, "binding_energy_eV": {"r²SCAN": 33.73, "HSE06": 33.76, "PBEsol": 33.75}, "shifts": [{"from": "the substrate's own line", "eV": {"r²SCAN": -0.07, "HSE06": -0.07, "PBEsol": -0.07}, "initial-state_part_in_r²SCAN_eV": -0.08, "final-state_part_in_r²SCAN_eV": 0.01}], "in_r²SCAN": {"bader_charge_without_and_with_the_hole_e": [-0.36, -0.64], "correction_for_the_hole's_images_already_included_eV": 2.25}}, {"line": "Ge 3d5/2", "atom": "Ge8", "which_is": "surface Ge bonded to 3 Ge, and to O of the species", "atoms_like_it_with_itself": 1, "bond_lengths_ang": {"Ge": [2.48, 2.49, 2.56], "species O": [2.03]}, "height_over_the_clean_face's_outermost_heavy_atom_ang": -0.6, "binding_energy_eV": {"r²SCAN": 34.33, "HSE06": 34.4, "PBEsol": 34.29}, "shifts": [{"from": "the substrate's own line", "eV": {"r²SCAN": 0.53, "HSE06": 0.58, "PBEsol": 0.47}, "initial-state_part_in_r²SCAN_eV": 0.39, "final-state_part_in_r²SCAN_eV": 0.14}], "in_r²SCAN": {"bader_charge_without_and_with_the_hole_e": [0.34, 0.15], "correction_for_the_hole's_images_already_included_eV": 2.27}}, {"line": "Ge 3d5/2", "atom": "Ge9", "which_is": "surface Ge bonded to 3 Ge, and to Al of the species", "atoms_like_it_with_itself": 1, "bond_lengths_ang": {"Ge": [2.48, 2.51, 2.61], "species Al": [2.43]}, "height_over_the_clean_face's_outermost_heavy_atom_ang": -0.2, "binding_energy_eV": {"r²SCAN": 33.67, "HSE06": 33.73, "PBEsol": 33.7}, "shifts": [{"from": "the substrate's own line", "eV": {"r²SCAN": -0.13, "HSE06": -0.09, "PBEsol": -0.12}, "initial-state_part_in_r²SCAN_eV": -0.14, "final-state_part_in_r²SCAN_eV": 0.01}], "in_r²SCAN": {"bader_charge_without_and_with_the_hole_e": [-0.56, -0.79], "correction_for_the_hole's_images_already_included_eV": 2.27}}, {"line": "Ge 3d5/2", "atom": "Ge10", "which_is": "surface Ge bonded to 3 Ge, and to C of the species", "atoms_like_it_with_itself": 1, "bond_lengths_ang": {"Ge": [2.45, 2.46, 2.51], "species C": [1.97]}, "height_over_the_clean_face's_outermost_heavy_atom_ang": -0.4, "binding_energy_eV": {"r²SCAN": 33.81, "HSE06": 33.86, "PBEsol": 33.83}, "shifts": [{"from": "the substrate's own line", "eV": {"r²SCAN": 0.01, "HSE06": 0.04, "PBEsol": 0.01}, "initial-state_part_in_r²SCAN_eV": -0.16, "final-state_part_in_r²SCAN_eV": 0.17}], "in_r²SCAN": {"bader_charge_without_and_with_the_hole_e": [0.4, 0.07], "correction_for_the_hole's_images_already_included_eV": 2.29}}], "agreement_of_the_functionals": {"shifts_whose_sign_they_agree_on": 7, "shifts_whose_sign_they_disagree_on": 0, "other_shifts_within_0.1_eV_of_zero_in_one_or_more": 3, "their_mean_span": "0.08 eV, or 19% of the shifts' mean size"}, "clean_face's_top_atoms'_binding_energies_in_r²SCAN_eV": ["Ge bonded to 3 Ge, 0.0 Å deep: 33.29", "Ge bonded to 4 Ge, 1.6 Å deep: 33.65", "Ge bonded to 3 Ge, 0.8 Å deep: 33.86"], "structure": {"about": "In Å, with z along the outward normal. The atoms with lines are numbered, and the rest of the species and the slab's nearest atoms follow.", "cell_ang": [[11.313, 0.0, 0.0], [0.0, 11.313, 0.0], [0.0, 0.0, 25.0]], "atoms": ["Al1 0.00 0.00 0.00", "O2 -0.70 -1.64 0.27", "C3 -6.87 -2.15 0.60", "C4 -0.93 1.50 0.82", "C5 -1.35 -2.24 1.43", "C6 -2.80 -1.81 1.46", "Ge7 0.30 -0.69 -2.63", "Ge8 -0.58 -2.70 -1.45", "Ge9 2.19 0.16 -1.04", "Ge10 -7.38 -1.64 -1.24", "H -0.71 1.53 1.89", "H -2.01 1.48 0.69", "H -0.55 2.44 0.39", "H -6.46 -1.28 1.12", "H -6.11 -2.93 0.54", "H -7.74 -2.53 1.13", "C -0.58 -1.88 2.67", "H -3.33 -2.33 2.26", "H -3.30 -2.05 0.52", "H -2.89 -0.73 1.63", "H -1.29 -3.32 1.26", "H 0.46 -2.19 2.58", "H -0.62 -0.80 2.86", "H -1.01 -2.38 3.54", "Ge 1.63 -2.12 -4.08", "Ge -8.49 -3.48 -2.43", "Ge -5.55 -0.51 -2.43", "Ge -1.30 0.79 -3.81", "Ge 2.96 2.06 -2.42", "Ge -2.70 -3.60 -2.37", "Ge 1.17 -4.45 -0.79", "Ge -4.55 1.18 -0.84", "Ge -1.97 4.30 -1.63", "Ge -2.84 2.16 -2.43", "Ge -1.30 -4.86 -3.97", "Ge -3.66 5.98 -0.80"]}, "run_times": ["the ground state of a slab in VASP, in PBEsol and then r²SCAN, with its answer to a field (92 atoms): 1,421 s on 16 vCPUs (AMD EPYC).", "the ground state of a slab in VASP, in PBEsol and then r²SCAN and then HSE06 (92 atoms): 2,142 s on 16 vCPUs (Intel Xeon).", "a core hole of a slab in VASP, in PBEsol and then r²SCAN, 10 runs (92 atoms): 545 to 1,050 s each on 16 vCPUs (AMD EPYC, Intel Xeon).", "a core hole of a slab in VASP, in PBEsol and then r²SCAN and then HSE06, 10 runs (92 atoms): 1,221 to 2,253 s each on 16 vCPUs (AMD EPYC, Intel Xeon)."]}